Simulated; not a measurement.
{"formula": "Zr2Rh2In3", "space_group": "C2/m", "property": "optical response and colour of a metal", "method": {"name": "r²SCAN", "program": "dft", "known_error": "In our tests on 21 metals, its reflectance near 633 nm missed the measured one by 4 percentage points in the median, but by 19 to 28 in copper, TiN and AuAl₂, and in an earlier test by 38 in VN."}, "notes": ["The spectrum is that of independent particles, without local fields or spin–orbit coupling. The free electrons' damping isn't calculated, but taken as 0.1 eV. The transitions between bands are smeared by 0.1 eV, and their lifetimes, which would smooth peaks and dips, are left out.", "A reflectance is a flat surface's at normal incidence, and the colour is that of its mirror reflection in daylight. They and ε are means over polarisations. The film is free-standing and has that mean ε, and the sunlight is AM1.5G. The sphere is far smaller than the wavelength, and a value for a range is a mean over photon energy.", "The lowest plasmon is taken as the first energy at which ε₁ rises through zero with an ε₂ under 2, or under 5 if that zero is sharp. The strongest peak of energy loss can lie far higher. Over 8 eV ε₁ often grazes zero, so the plasmon can be many eV wide, and another zero could have counted. Its energy hasn't been tested against measurement."], "values": {"unscreened_plasma_energy_of_free_electrons_eV": 3.28, "least_unscreened_plasma_energy_over_polarisations_eV": 2.41, "polarisation_of_plasmon_and_onset": "in the direction in which the crystal conducts best", "lowest_plasmon_eV": 13.91, "interband_onset_eV": null, "reflectance_percent": {"450 nm": 49, "550 nm": 48, "633 nm": 52, "650 nm": 52}, "permittivity_at_633_nm": {"ε1": 1.5, "ε2": 20}, "interband_ε2": {"0.5 eV": 59, "0.75 eV": 38, "1 eV": 34, "1.25 eV": 29, "1.5 eV": 25, "2 eV": 19, "3 eV": 15, "5 eV": 11}, "colour_CIELAB": {"L*": 75, "a*": 3, "b*": 0, "C*": 3}, "sunlight_absorbed_by_an_opaque_piece_percent": 44, "daylight_through_a_10_nm_film_percent": 26, "width_of_hyperbolic_range_eV": 0.0, "absorption_of_a_small_sphere_in_water_um2_per_um3": {"400 to 700 nm": 14, "700 to 1350 nm": 5.4}, "mean_interband_ε2_from_800_to_2500_nm": 35}, "structure": {"cell": {"a": 9.932, "b": 4.245, "c": 7.087, "beta": 111.27}, "sites": [["Zr", "4i", 0.3444, 0, 0.2001], ["Rh", "4i", 0.3419, 0, 0.8168], ["In", "2a", 0, 0, 0], ["In", "4i", 0.1241, 0, 0.4451]], "relaxed_in": "r²SCAN", "starting_structure": "a calculated one from the Alexandria database"}, "ground_state": {"method": "r²SCAN", "program": "dft", "energy_above_hull_meV_per_atom": 76, "magnetic_order": "none"}, "notes_on_the_results": {"notes": ["The free electrons' plasma energy is 3.28 eV (3.7 at 20° from c, 3.5 along b and 2.4 at 41° from a). The plasmon is given for light polarised in the direction in which the crystal conducts best. That polarisation's ε₁ first rises through zero at 1.72 eV, but with an ε₂ of 17 that is too damped to count as a plasmon. The lowest zero that is sharp, or has little loss, is the plasmon at 13.91 eV.", "For light polarised in the direction in which the crystal conducts best, the ε₂ of the transitions between bands is already over 1 at 0.3 eV, the lowest energy that is looked at, so no onset is given. A clear window, in which it stays under 1 just above the plasmon, is looked for only where the plasmon lies under 5 eV.", "At 633 nm, by axis, ε is −0.17 + 19i at 34° from a, 2.3 + 25i at 55° from c and 2.3 + 15i along b. Depending on the polarisation, the reflectance runs from 47 to 57%, a contrast of 10 points.", "The absorption of a small sphere of it in water has no strong, clear peak between 0.5 and 5 eV, but rises to 48 μm² per μm³ by 5 eV. The sphere's plasmon needs ε₁ near −3.5 and a small ε₂.", "From 0.53 eV to 1.73 eV, ε₁ is negative for one polarisation and positive for another, and that is the widest of several such stretches. But to count as hyperbolic it has to be larger in size than ε₂ in both, and no such range is 0.05 eV wide. Within that stretch it comes nearest at 0.92 eV, where ε is −17 + 38i along b and 24 + 30i at 39° from a."]}, "run_times": {"this_property": ["r²SCAN single point with independent-particle optics (7 atoms, 450 k-points, 110 bands, k·p interpolation between the k-points): 2.7 min on 4 vCPUs (Intel Xeon)."]}}